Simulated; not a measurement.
{"case": "Te in place of Si at the interface of NiSi(010) on Si(001)", "method": "The results below are calculated by density functional theory, and not measured. Each follows the name of its functional. The learned potential PET-MAD relaxed 207 starting structures. From its lowest, undistorted sites, forms found in other regions and displacements of the best, r²SCAN in our DFT code (PAW, 500 eV, Gaussian smearing of 0.1 eV) relaxed 28 to 0.02 eV/Å on a shifted 3×3 k-mesh, and gave the listed sites' values on 6×6. The slab has a dipole correction. Its two ends are held, at the distance that PET-MAD's relaxation or else the clean cell gave, unless r²SCAN's stress across it was over 0.3 GPa and so reset that. HSE06, also in our DFT code, ran on the whole cell at r²SCAN's structures. Its value is its difference from r²SCAN on 4×4, added to r²SCAN's. Taking that on 3×3 instead moves the energies and shifts that are given by up to 0.02 eV. For 5 of HSE06's sites our DFT code warned that a state with a gap or unpaired electrons might lie lower, which wasn't pursued. Band edges are the bulk crystal's in the same functional, placed in the cell by the potential at its atoms. For the lower density, only each region's lowest site, and any undistorted rival of a distorted one, were relaxed again by r²SCAN in a wider cell, with spin where they had it and values on 3×3. The meshes leave a change of under about 0.03 eV between the densities unresolved. A site has spin only where a moment is given. Nothing has spin–orbit coupling.", "check_against_measurements": "This method failed its check against measurements: r²SCAN missed 14 segregation and partition energies at silicides and germanides by 0.46 eV (root mean square), against 0.28 eV for guessing zero, though nearly all of those rest on one study each and about half weren't at equilibrium. Its shifts at the lowest site missed 22 measured changes in the effective barrier, mostly at unknown densities of dopant, by 0.26 eV, against 0.29 eV for guessing no change, and had the right sign for only 11 of the 15 that were 0.1 eV or more. No measurement tested the segregation energy from the semiconductor's interior, which site is lowest, the barriers themselves, or any value in HSE06 or at the lower density.", "numerical_checks": "In 24 cases at contacts, r²SCAN single points in VASP came within 0.08 eV of our DFT code's for one segregation energy each and any shift, and a finer k-mesh moved those by up to 0.04 eV. A longer search found no lower site for that energy but for a form of Se in Si that only a dense sheet can take. A slab thinner by a fifth moved four dopants' energies at one contact by up to 0.07 eV from the semiconductor's interior and 0.13 eV from the metal's.", "limits": "This is one ordered interface at 0 K, with one dopant atom in each cell. It has no steps, dislocations, vacancies, clusters or second phases, which can dominate a real sample, and nothing tests whether so much of the dopant would dissolve.", "interface": "Calculated figures here are r²SCAN's, unless another method is named. NiSi (MnP type, space group Pnma, with a = 5.11, b = 3.35 and c = 5.57 Å before straining) is laid with its (010) face on Si(001), and its [0 0 1] direction along the semiconductor's [1 0 0]. The semiconductor has r²SCAN's own lattice, and the contact is strained to fit it, by −2.2% along that direction and +6.6% across it. This orientation was picked because it fits a small cell, and needn't be the one in which a real film grows. The Si ends in a plane of 4 Si. The next plane has 2 Si, and the one over it 4 Ni and 4 Si. At the interface, 2 Si lie off the contact's own sites, and are counted with it. The bonds from the semiconductor to the contact, up to 1.2 times the sum of the covalent radii, are 6 Si–Ni of 2.38 to 2.42 Å and 4 Si–Si of 2.37 to 2.39 Å. The slab has 29 Å of the semiconductor under 16 Å of the contact. The contact's far face is held on the strained crystal's sites, and is bare. Hydrogen closes every bond of the semiconductor's far face. The learned potential PET-MAD searched over where each crystal ends and how the two lie, with single atoms of Ni and Si added or removed, and r²SCAN relaxed 10 of its lowest structures. The lowest of those was taken. Short anneals with that potential then found no lower arrangement of the same atoms. The search may have missed a lower structure, and kept only abrupt ones, so any mixing or further reaction of the two crystals is left out. The structure wasn't compared with a measured one.", "definitions": "The segregation energy is that of the cell with Te on the lowest site found at the interface, less that with it on the lowest found in one side's interior, both in place of Si. It is negative where the dopant prefers the interface, which reaches from about 3.8 Å under the boundary to 4.1 Å over it. The boundary is the height at which Si, below, meets NiSi. The energies in sites count from that lowest site at the interface. Every cell is neutral and has one dopant, so in an interior too the dopants form a sheet. Its carriers can pass to the other side, 1 to 2 nm away, so that reference isn't a bulk crystal's at a set Fermi level. The shift is the doped cell's barrier for electrons less the clean cell's, from the electrostatic potential at the deep atoms of each side, so that it includes any band bending in the first 1 to 2 nm. The barrier for holes changes by as much the other way. A barrier lies between the Fermi level and a band edge of bulk Si, and is negative where the Fermi level is in that band. Te was also tried in place of Ni or as an interstitial, with DFT only where the potential put that near the lowest. Sites that replace different atoms are compared at the chemical potentials that the crystals Si and NiSi set.", "warnings": ["Some of these results are doubtful; see the notes after them."], "dopant_density_in_1e14_per_cm2": 1.69, "segregation_energy_eV": {"from the interior of Si": {"r2SCAN": -1.24, "HSE06": -1.16}, "from the interior of NiSi": {"r2SCAN": -1.51, "HSE06": -1.27}}, "electron_barrier_shift_eV": {"r2SCAN": -0.27, "HSE06": -0.31}, "lowest_site_at_the_interface": {"relaxed_in": "r2SCAN", "place": "the second atomic layer of Si", "sort": "in place of Si", "height_over_the_boundary_A": -1.8, "neighbours": "2 Si at 2.54 Å", "replaces_atom": 85, "largest_move_of_another_atom_A": 0.9}, "partition_energy_eV": {"inside NiSi less inside Si": {"r2SCAN": 0.27, "HSE06": 0.11}}, "barriers_eV": {"r2SCAN": {"clean": {"for electrons": 0.51, "for holes": 0.27}, "doped": {"for electrons": 0.24, "for holes": 0.54}}, "HSE06": {"clean": {"for electrons": 0.69, "for holes": 0.46}, "doped": {"for electrons": 0.38, "for holes": 0.77}}}, "at_a_lower_density_in_r2SCAN": {"dopant_density_in_1e14_per_cm2": 0.84, "segregation_energy_eV": {"from the interior of Si": -1.37, "from the interior of NiSi": -1.38}, "electron_barrier_shift_eV": -0.21, "neighbours_at_the_interface": "3 Si at 2.56 to 2.63 Å and 1 Ni at 2.73 Å"}, "sites": [{"relaxed_in": "r2SCAN", "place": "the interior of Si", "sort": "in place of Si", "height_over_the_boundary_A": -15.4, "neighbours": "2 Si at 2.54 Å", "replaces_atom": 43, "an_atom_beside_it_bonds_to_one_beside_its_copy_in_the_next_cell": true, "largest_move_of_another_atom_A": 0.8, "counts_as_the_interface": false, "energy_eV": {"r2SCAN": 1.24, "HSE06": 1.16}}, {"relaxed_in": "r2SCAN", "place": "the seventh atomic layer of Si", "sort": "in place of Si", "height_over_the_boundary_A": -8.6, "neighbours": "2 Si at 2.54 to 2.55 Å", "replaces_atom": 57, "an_atom_beside_it_bonds_to_one_beside_its_copy_in_the_next_cell": true, "largest_move_of_another_atom_A": 0.8, "counts_as_the_interface": false, "energy_eV": {"r2SCAN": 1.23}}, {"relaxed_in": "r2SCAN", "place": "the third atomic layer of Si", "sort": "in place of Si", "height_over_the_boundary_A": -3.0, "neighbours": "4 Si at 2.58 to 2.90 Å", "replaces_atom": 84, "counts_as_the_interface": true, "energy_eV": {"r2SCAN": 0.5, "HSE06": 0.42}, "electron_barrier_shift_eV": {"r2SCAN": -0.53, "HSE06": -0.69}}, {"relaxed_in": "r2SCAN", "place": "the second atomic layer of Si", "sort": "in place of Si", "height_over_the_boundary_A": -1.8, "neighbours": "2 Si at 2.54 Å", "replaces_atom": 85, "largest_move_of_another_atom_A": 0.9, "counts_as_the_interface": true, "energy_eV": {"r2SCAN": 0.0, "HSE06": 0.0}, "electron_barrier_shift_eV": {"r2SCAN": -0.27, "HSE06": -0.31}}, {"relaxed_in": "r2SCAN", "place": "the second atomic layer of Si", "sort": "in place of Si", "height_over_the_boundary_A": -1.8, "neighbours": "3 Si at 2.56 to 2.76 Å", "replaces_atom": 80, "largest_move_of_another_atom_A": 0.7, "counts_as_the_interface": true, "energy_eV": {"r2SCAN": 0.1, "HSE06": -0.06}, "electron_barrier_shift_eV": {"r2SCAN": -0.42, "HSE06": -0.5}}, {"relaxed_in": "r2SCAN", "place": "the first atomic layer of Si", "sort": "in place of Si", "height_over_the_boundary_A": -0.5, "neighbours": "3 Si at 2.54 to 2.63 Å and 1 Ni at 2.73 Å", "replaces_atom": 81, "counts_as_the_interface": true, "energy_eV": {"r2SCAN": 0.2}, "electron_barrier_shift_eV": {"r2SCAN": -0.33}}, {"relaxed_in": "r2SCAN", "place": "the first atomic layer of NiSi", "sort": "in place of Si", "height_over_the_boundary_A": 0.1, "neighbours": "4 Si at 2.56 to 2.76 Å and 1 Ni at 2.59 Å", "replaces_atom": 103, "counts_as_the_interface": true, "energy_eV": {"r2SCAN": 0.49}, "electron_barrier_shift_eV": {"r2SCAN": -0.02}}, {"relaxed_in": "r2SCAN", "place": "the interior of NiSi", "sort": "in place of Si", "height_over_the_boundary_A": 8.1, "neighbours": "6 Ni at 2.43 to 2.56 Å", "replaces_atom": 135, "counts_as_the_interface": false, "energy_eV": {"r2SCAN": 1.51, "HSE06": 1.27}}], "change_in_an_electrons_potential_energy": {"about": "In r²SCAN, with the dopant on that lowest site: the median over the other atoms in slices of 4 Å, against the deep atoms of Si.", "height_over_the_boundary_A": [-29, -26, -22, -18, -14, -10, -6, -2, 2, 6, 10, 14, 16], "eV": [0.0, 0.0, 0.0, 0.0, 0.0, 0.0, -0.02, 0.03, 0.3, 0.3, 0.27, 0.27, 0.27]}, "structures": {"about": "Cartesian positions in Å, both relaxed in r²SCAN. The doped one has the lowest site at the interface, and began from PET-MAD's relaxed structure. Atoms count from 1.", "cell": [[7.6993, 0.0, 0.0], [0.0, 7.6993, 0.0], [0.0, 0.0, 59.3897]], "boundary_z": 36.74, "held_atoms": [1, 2, 9, 10, 17, 18, 25, 26, 33, 34, 35, 36, 37, 38, 39, 40, 147, 148, 149, 150, 151, 152, 153, 154, 171, 172, 173, 174, 175, 176, 177, 178], "clean": ["Si 3.556 3.858 7.799", "Si 3.904 5.784 9.083", "Si 5.825 1.932 10.444", "Si 5.786 3.856 11.804", "Si 0.011 0.006 13.166", "Si 0.012 1.930 14.528", "Si 1.937 5.778 15.891", "Si 1.935 0.003 17.253", "Si 3.557 0.009 7.796", "Si 3.905 1.933 9.083", "Si 5.825 5.782 10.444", "Si 5.786 0.007 11.805", "Si 0.011 3.855 13.166", "Si 0.012 5.779 14.528", "Si 1.937 1.929 15.890", "Si 1.935 3.853 17.253", "Si 7.407 3.858 7.796", "Si 0.055 5.782 9.083", "Si 1.975 1.932 10.444", "Si 1.937 3.856 11.805", "Si 3.861 0.006 13.166", "Si 3.862 1.930 14.528", "Si 5.786 5.778 15.890", "Si 5.784 0.003 17.253", "Si 7.406 0.008 7.799", "Si 0.055 1.934 9.083", "Si 1.975 5.782 10.444", "Si 1.936 0.007 11.805", "Si 3.861 3.855 13.166", "Si 3.862 5.780 14.528", "Si 5.786 1.929 15.891", "Si 5.784 3.853 17.253", "H 2.082 3.857 7.602", "H 4.118 3.859 6.424", "H 2.084 0.009 7.591", "H 4.127 0.008 6.425", "H 0.279 3.859 6.425", "H 5.935 3.858 7.588", "H 5.932 0.008 7.600", "H 0.270 0.008 6.425", "Si 3.859 3.852 18.615", "Si 3.857 5.776 19.977", "Si 5.782 1.925 21.340", "Si 5.781 3.850 22.701", "Si 0.006 -0.002 24.063", "Si 0.001 1.922 25.426", "Si 1.928 5.769 26.794", "Si 1.928 0.003 28.147", "Si 3.855 3.844 29.509", "Si 3.859 0.002 18.615", "Si 3.858 1.926 19.977", "Si 5.782 5.775 21.338", "Si 5.780 -0.001 22.702", "Si 0.005 3.848 24.064", "Si 0.007 5.772 25.425", "Si 1.929 1.922 26.781", "Si 1.926 3.838 28.152", "Si 3.848 -0.007 29.513", "Si 0.009 3.852 18.615", "Si 0.008 5.776 19.977", "Si 1.932 1.925 21.338", "Si 1.931 3.848 22.702", "Si 3.855 -0.002 24.064", "Si 3.857 1.923 25.425", "Si 5.779 5.772 26.781", "Si 5.776 7.688 28.152", "Si -0.002 3.842 29.513", "Si 0.010 0.002 18.615", "Si 0.008 1.926 19.977", "Si 1.932 5.774 21.340", "Si 1.931 0.001 22.701", "Si 3.856 3.848 24.063", "Si 3.851 5.772 25.426", "Si 5.778 1.919 26.794", "Si 5.778 3.852 28.147", "Si 0.005 -0.005 29.509", "Si 3.829 5.765 30.875", "Si 5.771 1.904 32.279", "Si 5.777 3.892 33.576", "Si 0.016 0.007 34.948", "Si 7.343 1.905 36.366", "Si 3.870 1.921 30.871", "Si 5.776 5.771 32.189", "Si 5.762 7.633 33.616", "Si 7.671 3.826 34.983", "Si 0.278 5.784 36.328", "Ni 5.711 1.511 38.063", "Ni 5.641 5.404 40.013", "Ni 7.067 2.993 39.952", "Ni 7.149 6.713 38.418", "Si 4.907 7.123 38.496", "Si 7.265 0.743 39.878", "Si 0.269 5.192 39.936", "Si 5.413 3.681 38.493", "Ni 5.702 1.501 41.604", "Ni 5.645 5.414 43.167", "Ni 7.077 2.988 43.218", "Ni 7.123 6.811 41.546", "Si 4.842 7.041 41.595", "Si 7.313 0.703 43.198", "Si 0.212 5.178 43.202", "Si 5.453 3.766 41.587", "Si 5.757 5.413 37.058", "Si 7.679 1.916 30.875", "Si 1.922 5.754 32.279", "Si 1.927 0.042 33.577", "Si 3.866 3.857 34.947", "Si 3.494 5.755 36.365", "Si 0.021 5.770 30.871", "Si 1.927 1.921 32.189", "Si 1.912 3.784 33.616", "Si 3.821 7.676 34.983", "Si 4.127 1.934 36.328", "Ni 1.861 5.361 38.063", "Ni 1.791 1.555 40.013", "Ni 3.217 6.843 39.952", "Ni 3.299 2.863 38.418", "Si 1.058 3.274 38.496", "Si 3.416 4.592 39.878", "Si 4.119 1.342 39.936", "Si 1.563 7.531 38.493", "Ni 1.852 5.351 41.604", "Ni 1.795 1.564 43.167", "Ni 3.227 6.838 43.218", "Ni 3.274 2.961 41.546", "Si 0.992 3.191 41.595", "Si 3.464 4.552 43.198", "Si 4.061 1.329 43.202", "Si 1.604 7.615 41.587", "Si 1.907 1.563 37.058", "Ni 1.836 5.368 44.813", "Ni 1.794 1.559 46.457", "Ni 3.224 6.838 46.417", "Ni 3.272 2.939 44.824", "Si 1.011 3.174 44.820", "Si 3.465 4.565 46.432", "Si 4.068 1.321 46.430", "Si 1.603 7.654 44.816", "Ni 1.843 5.353 48.039", "Ni 1.795 1.554 49.633", "Ni 3.222 6.834 49.646", "Ni 3.274 2.944 48.051", "Si 0.991 3.185 48.040", "Si 3.461 4.565 49.681", "Si 4.069 1.315 49.676", "Si 1.602 7.620 48.042", "Ni 1.846 5.352 51.273", "Ni 1.801 1.547 52.890", "Ni 3.231 6.826 52.890", "Ni 3.276 2.932 51.273", "Si 1.002 3.167 51.273", "Si 3.466 4.553 52.890", "Si 4.075 1.312 52.890", "Si 1.611 7.626 51.273", "Ni 5.685 1.518 44.813", "Ni 5.644 5.409 46.457", "Ni 7.074 2.988 46.417", "Ni 7.122 6.789 44.824", "Si 4.860 7.024 44.820", "Si 7.315 0.715 46.432", "Si 0.219 5.170 46.430", "Si 5.453 3.804 44.816", "Ni 5.693 1.503 48.039", "Ni 5.645 5.404 49.633", "Ni 7.072 2.984 49.646", "Ni 7.124 6.794 48.051", "Si 4.840 7.035 48.040", "Si 7.311 0.716 49.681", "Si 0.220 5.164 49.676", "Si 5.452 3.770 48.042", "Ni 5.695 1.502 51.273", "Ni 5.651 5.397 52.890", "Ni 7.080 2.977 52.890", "Ni 7.125 6.782 51.273", "Si 4.851 7.017 51.273", "Si 7.315 0.703 52.890", "Si 0.225 5.162 52.890", "Si 5.460 3.776 51.273"], "doped": ["Si 3.556 3.858 7.606", "Si 3.904 5.784 8.890", "Si 5.827 1.909 10.247", "Si 5.795 3.828 11.605", "Si 0.023 -0.041 12.965", "Si 0.030 1.878 14.324", "Si 1.956 5.707 15.683", "Si 1.961 -0.074 17.042", "Si 3.557 0.009 7.603", "Si 3.905 1.933 8.890", "Si 5.826 5.759 10.247", "Si 5.796 -0.022 11.606", "Si 0.023 3.808 12.964", "Si 0.030 5.727 14.324", "Si 1.956 1.858 15.683", "Si 1.961 3.776 17.044", "Si 7.407 3.858 7.603", "Si 0.055 5.782 8.890", "Si 1.977 1.909 10.247", "Si 1.946 3.828 11.606", "Si 3.873 -0.041 12.965", "Si 3.880 1.877 14.324", "Si 5.806 5.707 15.683", "Si 5.811 -0.074 17.042", "Si 7.406 0.008 7.606", "Si 0.055 1.934 8.890", "Si 1.977 5.759 10.248", "Si 1.946 -0.022 11.606", "Si 3.873 3.808 12.965", "Si 3.880 5.727 14.324", "Si 5.806 1.858 15.684", "Si 5.811 3.777 17.044", "H 2.082 3.857 7.409", "H 4.118 3.859 6.231", "H 2.084 0.009 7.398", "H 4.127 0.008 6.232", "H 0.279 3.859 6.232", "H 5.935 3.858 7.395", "H 5.932 0.008 7.407", "H 0.270 0.008 6.232", "Si 3.888 3.757 18.403", "Si 3.892 5.676 19.762", "Si 5.818 1.804 21.121", "Si 5.822 3.724 22.478", "Si 0.051 -0.144 23.845", "Si 0.053 1.779 25.200", "Si 1.980 5.596 26.559", "Si 1.977 -0.179 27.905", "Si 3.914 3.650 29.301", "Si 3.888 -0.093 18.401", "Si 3.893 1.824 19.761", "Si 5.818 5.657 21.122", "Si 5.824 -0.125 22.485", "Si 0.051 3.703 23.833", "Si 0.059 5.616 25.195", "Si 1.978 1.760 26.561", "Si 1.989 3.672 27.934", "Si 3.912 -0.209 29.236", "Si 0.038 3.757 18.404", "Si 0.043 5.676 19.764", "Si 1.971 1.805 21.121", "Si 1.977 3.724 22.479", "Si 3.901 -0.143 23.846", "Si 3.906 1.778 25.207", "Si 5.838 5.600 26.556", "Si 5.849 7.518 27.909", "Si 0.065 3.665 29.296", "Si 0.038 -0.093 18.403", "Si 0.043 1.825 19.763", "Si 1.970 5.657 21.123", "Si 1.975 -0.124 22.485", "Si 3.901 3.705 23.841", "Si 3.907 5.623 25.203", "Si 5.834 1.763 26.567", "Si 5.837 3.682 27.934", "Si 0.067 -0.192 29.284", "Si 3.897 5.596 30.635", "Si 5.851 1.643 32.005", "Si 5.720 3.618 33.252", "Si 0.101 -0.317 34.840", "Si 7.261 0.955 36.760", "Si 3.941 1.678 30.615", "Si 5.819 5.592 31.991", "Si 5.863 7.441 33.449", "Te 7.765 3.416 34.745", "Si 0.547 5.858 36.642", "Ni 5.392 1.308 37.998", "Ni 5.709 5.386 39.928", "Ni 7.246 3.170 39.975", "Ni 6.895 6.984 38.432", "Si 4.531 6.879 38.372", "Si 7.130 0.918 39.955", "Si 0.319 5.461 39.978", "Si 5.586 3.505 38.461", "Ni 5.631 1.563 41.639", "Ni 5.621 5.456 43.184", "Ni 7.065 3.041 43.209", "Ni 7.024 6.916 41.576", "Si 4.769 7.044 41.550", "Si 7.283 0.765 43.220", "Si 0.185 5.235 43.200", "Si 5.494 3.832 41.554", "Si 6.046 5.279 37.124", "Si 7.774 1.727 30.645", "Si 1.992 5.623 32.035", "Si 2.001 -0.160 33.440", "Si 3.933 3.604 34.799", "Si 3.940 5.577 36.105", "Si 0.067 5.587 30.662", "Si 2.024 1.685 31.969", "Si 2.125 3.621 33.271", "Si 3.928 7.515 34.787", "Si 3.941 1.705 36.236", "Ni 2.493 5.537 37.897", "Ni 1.704 1.624 39.886", "Ni 3.031 6.862 40.052", "Ni 3.391 2.914 38.457", "Si 1.203 3.652 38.442", "Si 3.517 4.622 39.927", "Si 4.040 1.279 39.948", "Si 1.401 7.470 38.476", "Ni 1.854 5.407 41.672", "Ni 1.771 1.616 43.217", "Ni 3.206 6.884 43.228", "Ni 3.310 2.953 41.543", "Si 1.068 3.239 41.641", "Si 3.463 4.579 43.204", "Si 4.020 1.359 43.240", "Si 1.517 7.719 41.593", "Si 1.774 1.725 37.225", "Ni 1.818 5.401 44.814", "Ni 1.783 1.588 46.461", "Ni 3.214 6.864 46.436", "Ni 3.251 2.984 44.845", "Si 0.984 3.217 44.836", "Si 3.450 4.598 46.447", "Si 4.058 1.349 46.436", "Si 1.590 7.678 44.834", "Ni 1.829 5.374 48.049", "Ni 1.792 1.566 49.639", "Ni 3.217 6.846 49.645", "Ni 3.266 2.964 48.054", "Si 0.984 3.205 48.046", "Si 3.458 4.575 49.687", "Si 4.065 1.326 49.679", "Si 1.593 7.644 48.046", "Ni 1.846 5.352 51.273", "Ni 1.801 1.547 52.890", "Ni 3.231 6.826 52.890", "Ni 3.276 2.932 51.273", "Si 1.002 3.167 51.273", "Si 3.466 4.553 52.890", "Si 4.075 1.312 52.890", "Si 1.611 7.626 51.273", "Ni 5.672 1.559 44.816", "Ni 5.633 5.438 46.460", "Ni 7.054 3.017 46.434", "Ni 7.107 6.826 44.826", "Si 4.839 7.061 44.827", "Si 7.301 0.744 46.437", "Si 0.207 5.197 46.434", "Si 5.436 3.837 44.821", "Ni 5.686 1.521 48.045", "Ni 5.640 5.416 49.638", "Ni 7.066 2.995 49.647", "Ni 7.118 6.812 48.054", "Si 4.839 7.054 48.046", "Si 7.308 0.725 49.688", "Si 0.212 5.175 49.683", "Si 5.440 3.793 48.047", "Ni 5.695 1.502 51.273", "Ni 5.651 5.397 52.890", "Ni 7.080 2.977 52.890", "Ni 7.125 6.782 51.273", "Si 4.851 7.017 51.273", "Si 7.315 0.703 52.890", "Si 0.225 5.162 52.890", "Si 5.460 3.776 51.273"]}, "notes_on_the_results": {"warnings": ["In r²SCAN a site in the second atomic layer of Si is only 0.10 eV over the interface's lowest and gives a shift of −0.42 eV, so the shift hangs on which is taken.", "HSE06 puts another of the sites 0.06 eV under r²SCAN's lowest, which the main values keep.", "On some of the other sites r²SCAN's Fermi level reaches a band edge, which limits their shifts.", "At the interface, the lowest site is a distorted one only at the higher density, and the lower density's values take an undistorted one.", "On one or more of the main sites, an atom beside Te bonds to one beside its copy in the next cell. A lone dopant may not be able to take that form, so any values at the lower density are the better guide."]}, "run_times": ["r²SCAN relaxation in our DFT code, 49 runs (178 to 356 atoms): 142 to 794 s each on 16 vCPUs (AMD EPYC, Intel Xeon).", "search of the dopant's sites with the learned potential PET-MAD (178 atoms): 948 s on 16 vCPUs (AMD EPYC).", "r²SCAN single point in our DFT code, 26 runs (2 to 178 atoms): 3 to 874 s each on 16 vCPUs (AMD EPYC).", "HSE06 single point in our DFT code, 6 runs (178 atoms): 680 to 839 s each on 60 vCPUs (Intel Xeon).", "HSE06 single point in our DFT code, 6 runs (178 atoms): 417 to 589 s each on 32 vCPUs (AMD EPYC).", "r²SCAN relaxation in our DFT code, 5 runs (356 atoms): 273 to 714 s each on 32 vCPUs (AMD EPYC).", "r²SCAN single point in our DFT code, 5 runs (356 atoms): 265 to 467 s each on 32 vCPUs (AMD EPYC).", "r²SCAN band edges of a bulk crystal in our DFT code, 2 runs (2 atoms): 5 s each on 16 vCPUs (AMD EPYC).", "HSE06 band edges of a bulk crystal in our DFT code (2 atoms): 7 s on 16 vCPUs (AMD EPYC)."]}